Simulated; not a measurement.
{"formula": "Ni5RuGa6", "space_group": "Cmmm", "property": "Mössbauer parameters", "of": {"nucleus": "99Ru"}, "method": {"name": "r²SCAN", "program": "dft", "known_error": "In our tests its isomer shifts missed 11 measured ones by 0.06 mm/s on average, of a range of 1.9."}, "notes": ["The parameters are for atoms at rest. Velocities are for the γ ray of 89.4 keV. The coupling is eQVzz, for the excited level's tabulated quadrupole moment Q of +231 mb (Stone, IAEA, INDC(NDS)-0833, 2021).", "The isomer shift is against Ru metal, from the density at the nucleus by a straight line that is fitted to the measured shifts of 11 sites. Four of those are complex ions, which we calculated in salts of our own choice. We haven't compared this nucleus's calculated couplings with measured ones."], "structure": {"cell": {"a": 4.145, "b": 12.492, "c": 5.672}, "sites": [["Ni", "2a", 0, 0, 0], ["Ni", "4i", 0, 0.3307, 0], ["Ni", "4j", 0, 0.3365, 0.5], ["Ru", "2d", 0, 0, 0.5], ["Ga", "4l", 0, 0.5, 0.2398], ["Ga", "8n", 0, 0.1697, 0.2482]], "relaxed_in": "r²SCAN", "starting_structure": "a calculated one from the Alexandria database"}, "values": {"sites": {"Ru": {"isomer_shift_mm_per_s": -0.51, "quadrupole_coupling_mm_per_s": -0.11, "Vzz_1e21_V_per_m2": -1.47, "asymmetry": 0.72, "Vzz_axis": "along b"}}}, "ground_state": {"method": "r²SCAN", "program": "dft", "energy_above_hull_meV_per_atom": 55, "magnetic_order": "none"}, "notes_on_the_results": {"notes": ["By Löwdin's projections, Ru's d orbitals hold 7.62 electrons, and dxy + dx²−y² − (dxz + dyz)/2 − dz² is −0.04, with z along the axis of Vzz. These counts move charge from anions to cations, so they compare only between sites with like neighbours, and to about 0.03 electron. A positive imbalance makes Vzz more positive, but uneven p orbitals, which aren't counted, often outweigh it."]}, "run_times": {"this_property": ["r²SCAN single point with electric field gradients (12 atoms, 1,200 k-points): 23 s on 16 vCPUs (Intel Xeon).", "r²SCAN single point with electric field gradients (12 atoms, 576 k-points): 75 s on 4 vCPUs (Intel Xeon).", "r²SCAN single point (12 atoms, 576 k-points): 81 s on 4 vCPUs (Intel Xeon).", "Together these used 17 vCPU-minutes."]}}